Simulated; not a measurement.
{"formula": "MnV2O6", "space_group": "C2/m", "property": "magnetocrystalline anisotropy and orbital moments", "method": {"name": "r²SCAN with spin–orbit coupling, in the projected form, by second variation", "program": "dft", "known_error": "On insulators with first-row d³ or high-spin d⁵ ions in our tests, it missed the measured anisotropy by up to 0.35 meV per magnetic atom. On eight of those in the DFT code, second variation missed by up to 0.13 meV, which was half of that crystal's measured value, and gave the wrong sign for one with a tiny anisotropy. r²SCAN has no unique form for spins that can tilt. On 60 random magnets with small cells, in the DFT code but with older PAW data and coarser k-meshes, the spin–orbit part in its multicollinear form, which we trust less, differed from the projected form's by a median of 21%, and had the other sign for 6. In the projected form, second variation came within 10% of self-consistent runs for 56 of the 58 of those that had both."}, "notes": ["These values belong to the calculated collinear order, which may well not be the real one, and another order would have others.", "The anisotropy is for 0 K, and includes the dipolar energy. We haven't tested the orbital moments against measurements.", "The remaining notes are on the crystal's structure and ground state.", "In our tests on oxides of divalent Mn or Ni, the gap in r²SCAN with a U was mostly too narrow, by up to 1.8 eV.", "r²SCAN+U can choose the wrong magnetic order, or give one to a crystal that really has none."], "caution": "Some of these results are doubtful; see the notes after them.", "values": {"anisotropy_constant_MJ_per_m3": 0.021, "anisotropy_energy_meV_per_magnetic_atom": 0.013, "easy_axis": "[1 0 0.84]", "hard_axis": "[−0.21 0 1]", "direction_is_clear_of_the_known_error": false, "spin_magnetisation_T": 0.57, "orbital_moments_μB": {"spins along [1 0 0.84]": {"Mn": -0.002, "V": -0.003}, "spins along b": {"Mn": -0.001, "V": -0.002}}}, "structure": {"cell": {"a": 9.324, "b": 3.505, "c": 6.741, "beta": 112.88}, "sites": [["Mn", "2a", 0, 0, 0], ["V", "4i", 0.1891, 0, 0.6483], ["O", "4i", 0.0328, 0, 0.7125], ["O", "4i", 0.3062, 0, 0.435], ["O", "4i", 0.3439, 0, 0.8837]], "relaxed_in": "r²SCAN+U (U = 1.7 eV on Mn and 1 eV on V)", "starting_structure": "a measured one from the Crystallography Open Database"}, "ground_state": {"method": "r²SCAN+U", "program": "dft", "energy_above_hull_meV_per_atom": 0, "magnetic_order": "ferromagnetic", "kind_of_order_is_decided_in_this_method": false}, "notes_on_the_results": {"notes": ["Spin–orbit coupling is added to the collinear state by second variation. In r²SCAN the spin moments within atomic spheres are Mn 4.04, V 0.15 μB. This calculation leaves out the U, so its moments and gap differ from the ground state's. Without spin–orbit coupling, and on a rough k-mesh, the gap is about 1.0 eV.", "The easiest direction comes out as [1 0 0.84]. Spins along b cost 0.0131 meV per magnetic atom more, and along [−0.21 0 1], the hardest, 0.0628. The barrier between the first two is K = 0.0206 MJ/m³. K is less than semilocal functionals usually miss by in an insulator, so which direction is easier isn't settled.", "In meV per magnetic atom, the energy along b less that along [1 0 0.84] is made of +0.065 from spin–orbit coupling in second variation and −0.052 from the dipolar fields between the atoms (without a sample's shape). Half the change in each element's spin–orbit energy is Mn +0.033, V +0.040, O −0.009. That splits what two elements cause together equally between them, and would add up to the first part if second order were exact.", "Orbital moments are means over a site's atoms, projected on orthogonalised (Löwdin) atomic orbitals, in second variation, and positive where parallel to the atom's spin.", "The anisotropy field 2|K|/M would be 0.090 T and the hardness 0.28, but no field, magnetic hardness or energy product is given as a value, since K's sign isn't settled.", "The dipolar part is summed over the spin density of the run without spin–orbit coupling. It leaves out each atom's field on itself, taking an atom to be all the points that lie nearest to it. With touching spheres as the atoms, it would be −0.041 meV per magnetic atom, in place of −0.052.", "In its projected form, r²SCAN sees the spin density only along the direction that is being tested, so a tilt of the spins away from that direction has no exchange field.", "The finest k-mesh has 1,568 points, with a smearing of 0.05 eV. The directions are compared by their free energies at that smearing. The PAW data and the cutoff, of 594 eV, are the defaults of the DFT code.", "The remaining notes are on the crystal's structure and ground state.", "The magnetic order is undecided, since the lowest states are too close to rank with confidence.", "The gap depends on the order: in r²SCAN+U and on the same k-points, another state, with opposed spins and no net moment, has a gap that is 0.29 eV wider."]}, "run_times": {"this_property": ["r²SCAN single point, 2 runs (9 atoms, spin-polarised): 9 s (108 k-points) and 12 s (196 k-points) on 4 vCPUs (Intel Xeon).", "NumPy and SciPy, dipolar sum over the spin density: 4 s on 4 vCPUs (Intel Xeon).", "r²SCAN single point with force-theorem magnetic anisotropy, continued from the converged state, 2 runs (9 atoms, 196 k-points, spin-polarised): 34 s and 2.0 min (1,568-point k-mesh for the non-self-consistent bands) on 4 vCPUs (Intel Xeon).", "Together these used 12 vCPU-minutes."]}}